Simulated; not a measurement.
{"material": "amorphous Fe₆₈B₁₇Ti₁₅", "nominal_atomic_percent": {"B": 17.0, "Fe": 68.0, "Ti": 15.0}, "how_its_cells_were_made": "The learned potential PET-OMat-S 1.0 cooled 4 melts of about 100 atoms (starting temperature 2600 to 2800 K) at 70 to 78 K/ps, with its pressure corrected to DFT's, to 45% of their starting temperature, and then to 300 K in a few ps. VASP, in r²SCAN at one k-point, with collinear spin from a ferromagnetic start, then relaxed each glass's atoms and volume at 0 K. So fast a quench leaves more disorder than a real glass has, and the composition may really crystallise or unmix.", "cell": "Number 3 of 4. One cell's values scatter about the glass's.", "atoms_in_the_cell": {"B": 16, "Fe": 66, "Ti": 15}, "structure": {"method": "A learned potential's quench, relaxed in r²SCAN by VASP.", "cubic_cell_side_angstrom": 10.349, "positions_angstrom": {"B": [[9.9, 3.2, 0.71], [10.32, 0.52, 3.63], [2.36, 9.51, 6.1], [8.36, 3.67, 3.42], [8.83, 9.47, 9.39], [4.23, 4.64, 4.67], [2.18, 1.58, 8.96], [8.27, 2.75, 9.07], [0.66, 6.64, 10.11], [9.08, 10.3, 2.24], [5.85, 9.59, 5.24], [5.05, 6.7, 0.45], [4.86, 6.05, 3.89], [5.24, 2.77, 1.48], [1.76, 5.48, 2.51], [2.05, 8.32, 3.15]], "Fe": [[8.76, 9.29, 7.24], [9.65, 6.38, 1.27], [6.85, 8.67, 8.77], [1.44, 8.1, 5.05], [8.35, 3.96, 7.15], [7.37, 9.86, 0.66], [1.63, 4.18, 4.49], [2.06, 10.26, 4.1], [9.55, 2.01, 2.46], [1.19, 6.0, 8.27], [1.85, 8.42, 9.79], [4.92, 6.35, 6.08], [7.97, 4.01, 1.27], [0.02, 4.17, 2.62], [6.95, 4.38, 9.17], [8.31, 5.82, 3.04], [3.71, 2.68, 10.35], [8.08, 8.25, 2.46], [5.78, 1.48, 4.89], [7.63, 2.8, 5.15], [9.19, 1.12, 0.34], [1.57, 2.08, 3.31], [3.96, 2.11, 7.4], [2.96, 7.39, 7.21], [2.8, 6.25, 4.3], [1.4, 2.25, 0.7], [4.73, 4.06, 8.55], [0.96, 6.12, 5.93], [5.69, 8.34, 1.5], [0.46, 0.11, 9.06], [0.35, 6.46, 3.57], [0.05, 2.5, 9.0], [4.29, 8.51, 9.75], [6.94, 8.07, 6.31], [6.7, 0.22, 6.79], [2.73, 10.0, 8.02], [4.84, 8.83, 7.15], [7.15, 6.21, 7.78], [10.3, 8.82, 3.25], [9.35, 7.49, 9.09], [0.42, 3.98, 6.87], [9.08, 7.61, 5.02], [5.98, 3.76, 3.4], [9.27, 6.29, 7.0], [6.55, 2.43, 7.68], [5.37, 4.64, 0.53], [5.85, 9.95, 3.2], [9.47, 4.79, 4.97], [0.14, 10.13, 5.59], [3.72, 6.73, 2.06], [2.97, 0.25, 10.33], [6.06, 6.07, 2.29], [5.51, 3.8, 6.11], [1.46, 7.33, 1.52], [2.12, 3.62, 8.73], [5.16, 0.52, 0.9], [9.72, 8.75, 0.73], [6.55, 2.26, 10.27], [1.18, 4.65, 0.54], [6.42, 7.72, 4.03], [3.46, 9.19, 1.87], [3.62, 2.65, 4.87], [7.82, 0.7, 8.83], [5.08, 6.5, 8.65], [9.99, 2.4, 4.76], [4.01, 0.33, 5.79]], "Ti": [[9.49, 4.87, 9.32], [0.64, 8.37, 7.35], [3.98, 1.32, 2.76], [7.08, 5.54, 5.15], [1.15, 10.28, 1.63], [5.18, 0.47, 8.81], [7.38, 6.66, 0.16], [4.01, 8.45, 4.41], [1.66, 1.73, 6.54], [3.55, 4.13, 2.43], [8.13, 10.2, 4.57], [9.09, 1.54, 6.98], [7.11, 1.66, 2.42], [3.01, 4.69, 6.68], [3.09, 5.81, 9.89]]}}, "density": {"method": "The volume that VASP's r²SCAN gave after the learned potential's quench.", "known_error": "Against 31 measured amorphous metals it was 3% high on average, and its root-mean-square error in a change was 9%.", "g_per_cm3": 6.86}}